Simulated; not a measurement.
{"formula": "TlNpS2F", "space_group": "P2_1/m", "property": "magnetic ground state among collinear orders", "method": {"name": "r²SCAN+rVV10", "program": "dft", "known_error": "On compounds of Ce, Yb and the actinides in our tests, it told rightly whether a magnet has a net moment or is an antiferromagnet in 29 of 41, and gave moments to 30 of 43 that have no magnetic order."}, "notes": ["The moments are spins alone, and a site's is that within a sphere whose radius is about 0.4 of its atom's shortest bond.", "A label such as S1 counts that element's sites, in the structure's order.", "A partly filled 5f shell has several states in r²SCAN, and a calculation can end in one that is up to 0.1 eV per atom above the lowest, with another gap and another ranking of the magnetic orders.", "The moments on neptunium are the spins alone, without the orbital moment, which opposes the spin and is usually as large or larger. The real moments on neptunium, and their order, may be quite different, or they may vanish."], "caution": "Some of these results are doubtful; see the notes after them.", "values": {"magnetic_order": "ferromagnetic", "kind_of_order_is_decided_in_this_method": false, "net_moment_μB_per_formula_unit": 3.0, "magnetisation_T": 0.27, "site_moments_μB": {"Np": 2.55, "S1": -0.06, "S2": -0.07}, "list_of_orders": [{"order": "spins opposed in none of the Np–Np pairs at 4.03 Å, all at 4.10 Å and none at 6.54 Å", "energy_meV_per_magnetic_atom": -181}, {"order": "spins opposed in none of the Np–Np pairs at 4.03 Å, all at 4.10 Å and all at 6.54 Å", "energy_meV_per_magnetic_atom": -181}, {"order": "spins opposed in half of the Np–Np pairs at 4.03 Å", "energy_meV_per_magnetic_atom": -179}, {"order": "spins opposed in all of the Np–Np pairs at 4.03 Å", "energy_meV_per_magnetic_atom": -175}, {"order": "parallel spins", "energy_meV_per_magnetic_atom": 0}]}, "structure": {"cell": {"a": 7.798, "b": 4.025, "c": 8.568, "beta": 106.58}, "sites": [["Tl", "2e", 0.2298, 0.25, 0.311], ["Np", "2e", 0.3186, 0.25, 0.817], ["S", "2e", 0.6499, 0.25, 0.3776], ["S", "2e", 0.6826, 0.25, 0.9648], ["F", "2e", 0.0377, 0.25, 0.7366]], "relaxed_in": "r²SCAN+rVV10", "starting_structure": "a calculated one from the Alexandria database"}, "ground_state": {"method": "r²SCAN+rVV10", "program": "dft", "energy_above_hull_meV_per_atom": 101}, "notes_on_the_results": {"notes": ["By their coarse meshes of k-points, the list's energies can be several meV off.", "The magnetic order is undecided, since the states that were compared may fill their orbitals differently. The values are for the one that ends lowest.", "This is the lowest state found from 12 collinear starts. The list's distances and energies, per Np, are from rougher runs with fewer k-points, on the structure relaxed from parallel spins. With the two compared states relaxed and with the full k-points, the best other state lies 13.1 meV per Np higher. The list leaves out further states, from +1.5 up.", "The rougher runs and the final ones disagree by far more than their k-points explain, so they probably reached different fillings of the orbitals. So the differences from parallel spins in the list aren't couplings of the spins, and the order is in doubt.", "r²SCAN puts the filled 5f levels of neptunium too high and the empty ones too low, so the real gap may be much wider than r²SCAN's. The ground state leaves out spin–orbit coupling, which may narrow its gap.", "Its bands and formation energy have no values with spin–orbit coupling, since the further runs for that didn't find the crystal's gap again, even without the coupling.", "The sizes of their spin moments in μB with the coupling, and in brackets without it, are: Np 2.40 (2.59), net 2.86 (3.00) per formula unit."]}}